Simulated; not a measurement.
{"formula": "Ba3EuTa2O9", "space_group": "P-3m1", "property": "lattice thermal conductivity", "of": {"temperature_K": 300}, "method": {"name": "harmonic phonons by finite displacements in r²SCAN", "program": "Our DFT code for the forces and phonopy 4.13 for the interpolation, with our own scripts for the force constants and sums", "known_error": "In our tests of r²SCAN, 11 of 136 crystals with a measured structure had an imaginary mode, and in 7 crystals whose lowest mode was at 20i to 73i cm⁻¹, VASP's lay within 9 cm⁻¹ of it."}, "notes": ["The electrons are smeared by 0.15 eV, which weakens any anomaly that comes from the Fermi surface.", "The k-points can move a metal's low modes far: in our tests a denser mesh raised one by half in one metal, and made a large imaginary one real in another.", "The values leave out spin–orbit coupling.", "The remaining notes are on the crystal's structure and ground state.", "r²SCAN can make the volume of a compound of divalent Eu 5% too small.", "r²SCAN can choose the wrong magnetic order in a metal."], "caution": "Some of these results are doubtful; see the notes after them.", "values": {"conductivity_W_per_m_K": null}, "structure": {"cell": {"a": 5.962, "c": 7.45}, "sites": [["Ba", "1a", 0, 0, 0], ["Ba", "2d", "1/3", "2/3", 0.3222], ["Eu", "1b", 0, 0, 0.5], ["Ta", "2d", "1/3", "2/3", 0.8367], ["O", "3e", 0.5, 0, 0], ["O", "6i", 0.1784, 0.8216, 0.694]], "relaxed_in": "r²SCAN", "starting_structure": "a calculated one, made by putting other elements into a structure from the Materials Project or the Crystallography Open Database and relaxing it with the learned potential PET-OMat"}, "ground_state": {"method": "r²SCAN", "program": "our DFT code", "energy_above_hull_meV_per_atom": 0, "magnetic_order": "ferromagnetic", "kind_of_order_is_decided_in_this_method": false}, "notes_on_the_results": {"notes": ["No conductivity was calculated, since the Boltzmann equation needs every phonon to be real.", "The imaginary modes weren't calculated again with more k-points, although too few can make one where the bands are steep.", "There are imaginary modes at 3 of the 4 wavevectors that were calculated. The lowest calculated mode is 87i cm⁻¹ at A. It has 100% of its kinetic energy on O, and moves the atoms mostly perpendicular to c. O moves furthest. So in r²SCAN the crystal would distort at 0 K, but that functional can invent such a mode in a magnetic metal. In our test it gave a stable ferromagnet (hcp Co) a mode of about 250i cm⁻¹ in two codes, where PBEsol has a real one at 266 cm⁻¹.", "The remaining notes are on the crystal's structure and ground state.", "The magnetic order is undecided, since the lowest states are too close to rank with confidence.", "r²SCAN puts europium's filled 4f states too high, which often closes a gap, and then makes its magnetic order unreliable. In that functional the crystal's electrons nearly fill whole bands, so the real one may well be a semiconductor.", "Spin–orbit coupling takes the ground state's density of states at the Fermi level from 0.22 to 0.37 per eV per atom."]}, "run_times": {"this_property": ["Our DFT code, r²SCAN single point, 53 runs (spin-polarised): from 20 s (15 atoms, 288 k-points) to 9.1 min (30 atoms, 144 k-points) on 16 vCPUs (Intel Xeon), summing to 3.0 h.", "phonopy, phonon spectrum and thermal properties from given force constants (15 atoms): 2 s on 4 vCPUs (AMD EPYC).", "phonopy, phonon density of states from given force constants (15 atoms): 1 s on 4 vCPUs (AMD EPYC).", "Together these used 48 vCPU-hours."]}}